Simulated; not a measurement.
{"material": "amorphous Al₅₇Si₃₁Ge₁₂ oxide", "family": "silicate glasses and oxynitrides", "design": {"base": "Al", "second": "Si", "second_percent": 31, "third": "Ge", "third_percent": 12, "fourth": null, "fourth_percent": 0, "nitrogen": 0}, "nominal_atomic_percent": {"Al": 20.99, "Ge": 4.42, "O": 63.17, "Si": 11.42}, "method": "One cell of this glass, which learned potentials quenched from the melt and DFT then relaxed. One cell's values scatter about the glass's. Springs kept the hot anions from pairing. So fast a quench leaves more disorder than a real glass has, and the composition may really crystallise or unmix. VASP then calculated the cells in r²SCAN+rVV10 at one k-point, without spin. A cell counts as relaxed if no force is over 0.15 eV/Å. A learned potential proposes how the ions follow a strain or a field, and directions in which it slides are pinned. That can leave one cell's modulus a fifth too high. The moduli are Voigt's averages, an upper bound. Neighbours are counted within 1.32 times the cation's usual distance to its three nearest anions, and their means are over the cations. The mean bond length averages each kind of bond's median. The formation energy is from the elements' crystals and molecules, whose runs had their own cutoff and k-meshes, with no correction. The electrons' responses are plain r²SCAN's. The spectrum is of independent electrons on a finer mesh, with the empty bands raised by HSE06's shift. Tauc's line is fitted where α is 30,000 to 200,000 per cm, and no gap is given where it ends well below the cells' lowest transitions. The index is at 633 nm, from ε∞ in a finite field, with that spectrum's dispersion.", "check_against_measurements": {"summary": "Against measurements on dense films and bulk glasses of oxides and oxynitrides, this method's mean error, and its root-mean-square error in a change, were: density 1% low and 5% (45 cases); Young's modulus 18% low and 21% (29 cases); index 1% high and 3% (34 cases); dielectric constant κ 3% low and 37% (76 cases); Tauc gap 13% low and 23% (31 cases, and 1 with no value). Over amorphous materials of all sorts, they were 1% high and 2% for 50 bond lengths, and 1% high and 13% for 53 coordination numbers. No formation energy or thermal conductivity was compared.", "properties": {"density": {"bar": "met", "least_change_taken_as_resolved": "12%"}, "Young's modulus": {"bar": "missed, with an error in a change of 21% (23% among films), against a bar of 11% and 64% for predicting no change", "least_change_taken_as_resolved": "26%"}, "refractive index": {"bar": "missed, with an error in a change of 4.1% among films, against a bar of 3.5% and 19% for predicting no change", "least_change_taken_as_resolved": "7%"}, "dielectric constant κ": {"bar": "missed, with an error in a change of 37% (45% among films), against a bar of 15% and 90% for predicting no change", "least_change_taken_as_resolved": "57%"}, "Tauc gap": {"bar": "missed, with an error in a change of 23%, against a bar of 9% and 39% for predicting no change", "least_change_taken_as_resolved": "26%"}, "mean bond length": {"bar": "missed, with an error in a change of 2.7% among films, against a bar of 2% and 22% for predicting no change", "least_change_taken_as_resolved": "4%"}, "mean coordination number": {"bar": "missed, with an error in a change of 13% (15% among films), against a bar of 10% and 69% for predicting no change", "least_change_taken_as_resolved": "17%"}}}, "atoms_in_the_cell": {"Al": 22, "Ge": 4, "O": 65, "Si": 12}, "density_g_per_cm3": 3.026, "youngs_modulus_gpa": 121.462, "mean_coordination": 4.368, "mean_bond_length_angstrom": 1.755, "formation_energy_ev_per_atom": -2.942, "bulk_modulus_gpa": 92.176, "shear_modulus_gpa": 47.432, "failures": [], "structure_from_the_learned_potential": {"cubic_cell_side_angstrom": 10.768, "positions_angstrom": {"Al": [[0.613, 0.865, 1.42], [2.722, 4.98, 6.314], [6.498, 4.237, 1.789], [2.565, 8.207, 5.533], [2.602, 4.205, 9.539], [0.48, 9.276, 3.648], [10.125, 7.923, 6.252], [3.762, 0.179, 1.496], [9.371, 10.616, 10.511], [5.2, 10.03, 6.321], [8.577, 7.978, 3.652], [10.193, 5.118, 10.541], [4.929, 9.911, 9.307], [7.958, 0.959, 5.61], [7.756, 8.081, 9.76], [7.073, 0.402, 8.281], [8.748, 0.183, 2.782], [6.917, 1.372, 0.962], [9.275, 3.063, 2.483], [2.941, 1.402, 9.954], [5.351, 6.009, 10.048], [7.617, 8.61, 6.753]], "Ge": [[0.128, 8.32, 0.677], [10.084, 0.12, 7.375], [4.577, 7.358, 7.613], [5.411, 0.849, 3.742]], "O": [[1.324, 5.201, 10.486], [1.595, 2.689, 3.725], [9.481, 9.534, 3.499], [1.642, 2.691, 9.73], [10.025, 3.76, 9.474], [6.524, 1.809, 10.055], [2.24, 1.051, 5.682], [9.382, 9.177, 7.259], [1.473, 7.843, 10.366], [5.884, 3.52, 8.193], [7.391, 8.323, 2.436], [0.907, 10.068, 7.264], [9.483, 6.543, 3.42], [10.387, 1.438, 10.64], [8.797, 0.311, 8.833], [6.525, 4.171, 5.612], [3.554, 0.914, 3.274], [5.283, 2.099, 4.944], [8.457, 7.878, 5.386], [7.762, 7.39, 8.08], [9.251, 8.744, 10.456], [1.187, 0.107, 3.334], [7.192, 10.359, 6.535], [5.292, 0.19, 7.882], [7.513, 0.893, 3.88], [6.447, 7.257, 0.055], [2.286, 1.073, 0.904], [0.94, 5.162, 3.017], [4.246, 0.207, 10.504], [4.124, 8.417, 8.921], [7.498, 2.054, 6.961], [0.769, 8.387, 5.218], [3.666, 9.25, 1.724], [0.028, 1.662, 7.965], [9.892, 3.609, 4.025], [0.065, 10.102, 0.736], [10.354, 6.586, 0.935], [2.694, 6.736, 1.644], [5.954, 4.389, 10.746], [5.533, 0.86, 1.945], [3.943, 4.443, 5.219], [5.053, 7.1, 2.317], [2.792, 0.709, 8.358], [10.11, 6.487, 7.211], [5.349, 10.14, 4.592], [3.31, 9.639, 6.402], [9.965, 1.441, 2.41], [8.141, 0.147, 1.067], [3.181, 6.88, 6.562], [1.199, 4.655, 5.552], [6.744, 9.595, 9.395], [3.607, 5.822, 10.233], [9.636, 0.663, 5.767], [0.718, 8.231, 2.334], [9.794, 4.423, 1.476], [5.438, 3.913, 3.086], [5.465, 6.08, 8.33], [8.149, 4.705, 7.511], [3.142, 7.992, 3.965], [7.609, 2.842, 1.748], [7.26, 5.742, 1.979], [8.968, 6.09, 9.675], [2.79, 4.519, 7.918], [4.007, 2.931, 9.986], [5.727, 8.321, 6.621]], "Si": [[0.704, 4.015, 4.188], [5.241, 3.737, 4.676], [2.287, 0.087, 7.008], [2.256, 6.512, 0.131], [5.592, 3.11, 9.696], [6.546, 7.153, 1.767], [7.041, 3.645, 7.048], [10.366, 5.768, 2.372], [2.151, 1.224, 4.082], [0.067, 2.405, 9.382], [8.821, 6.06, 8.063], [3.591, 7.833, 2.448]]}}, "structure_relaxed_by_dft": {"cubic_cell_side_angstrom": 10.746, "positions_angstrom": {"Al": [[0.614, 0.874, 1.41], [2.714, 4.977, 6.305], [6.483, 4.221, 1.769], [2.547, 8.189, 5.532], [2.602, 4.196, 9.527], [0.48, 9.252, 3.644], [10.102, 7.901, 6.25], [3.763, 0.188, 1.498], [9.353, 10.6, 10.486], [5.195, 10.005, 6.306], [8.558, 7.958, 3.648], [10.169, 5.113, 10.52], [4.92, 9.889, 9.294], [7.945, 0.951, 5.601], [7.738, 8.056, 9.748], [7.053, 0.419, 8.274], [8.732, 0.183, 2.782], [6.901, 1.358, 0.941], [9.253, 3.054, 2.472], [2.935, 1.401, 9.943], [5.346, 5.993, 10.021], [7.599, 8.594, 6.747]], "Ge": [[0.125, 8.31, 0.664], [10.067, 0.114, 7.362], [4.571, 7.333, 7.599], [5.403, 0.856, 3.736]], "O": [[1.318, 5.196, 10.456], [1.584, 2.685, 3.723], [9.462, 9.513, 3.491], [1.641, 2.691, 9.718], [10.005, 3.77, 9.434], [6.522, 1.793, 10.004], [2.25, 1.054, 5.682], [9.359, 9.155, 7.254], [1.472, 7.835, 10.318], [5.846, 3.503, 8.146], [7.377, 8.31, 2.429], [0.915, 10.033, 7.257], [9.465, 6.525, 3.419], [10.355, 1.454, 10.621], [8.776, 0.32, 8.82], [6.52, 4.181, 5.578], [3.551, 0.923, 3.269], [5.262, 2.106, 4.944], [8.44, 7.859, 5.381], [7.737, 7.374, 8.067], [9.231, 8.729, 10.434], [1.19, 0.097, 3.337], [7.177, 10.338, 6.523], [5.278, 0.184, 7.866], [7.494, 0.896, 3.873], [6.428, 7.237, 0.058], [2.286, 1.082, 0.91], [0.949, 5.147, 3.012], [4.247, 0.212, 10.489], [4.123, 8.384, 8.921], [7.483, 2.051, 6.944], [0.757, 8.361, 5.209], [3.665, 9.237, 1.726], [0.041, 1.655, 7.947], [9.857, 3.615, 4.014], [0.081, 10.095, 0.716], [10.338, 6.573, 0.929], [2.681, 6.726, 1.635], [5.951, 4.369, 10.709], [5.521, 0.866, 1.931], [3.932, 4.457, 5.202], [5.038, 7.08, 2.325], [2.793, 0.703, 8.356], [10.094, 6.47, 7.217], [5.337, 10.117, 4.579], [3.311, 9.61, 6.394], [9.948, 1.437, 2.413], [8.127, 0.14, 1.072], [3.162, 6.861, 6.556], [1.185, 4.646, 5.557], [6.728, 9.574, 9.384], [3.607, 5.798, 10.216], [9.622, 0.657, 5.748], [0.719, 8.216, 2.324], [9.784, 4.406, 1.466], [5.418, 3.892, 3.063], [5.465, 6.049, 8.304], [8.123, 4.692, 7.504], [3.12, 7.972, 3.964], [7.595, 2.827, 1.726], [7.246, 5.723, 1.976], [8.921, 6.082, 9.675], [2.796, 4.512, 7.906], [4.002, 2.92, 9.965], [5.718, 8.298, 6.605]], "Si": [[0.696, 4.008, 4.188], [5.224, 3.739, 4.657], [2.292, 0.082, 7.002], [2.253, 6.506, 0.118], [5.582, 3.098, 9.654], [6.528, 7.135, 1.767], [7.019, 3.64, 7.016], [10.352, 5.759, 2.367], [2.146, 1.221, 4.081], [0.067, 2.411, 9.357], [8.794, 6.045, 8.058], [3.576, 7.819, 2.447]]}}, "run_times": ["melt and quench on the learned potential PET-MAD-S 1.6 (with VASP's single points, to correct its pressure), 6 runs (98 to 103 atoms): 4,988 to 10,825 s each on 4 vCPUs (AMD EPYC).", "r²SCAN+rVV10 relaxation in VASP, 6 runs (98 to 103 atoms): 311 to 520 s each on 16 vCPUs (AMD EPYC).", "r²SCAN response to a field in VASP, 4 runs (98 to 103 atoms): 432 to 952 s each on 16 vCPUs (AMD EPYC, Intel Xeon).", "r²SCAN+rVV10 force constants in VASP, 4 runs (98 to 103 atoms): 639 to 1,505 s each on 16 vCPUs (AMD EPYC).", "r²SCAN+rVV10 elastic constants in VASP, 6 runs (98 to 103 atoms): 835 to 2,206 s each on 16 vCPUs (AMD EPYC).", "HSE06 levels in VASP, 4 runs (98 to 103 atoms): 96 to 212 s each on 16 vCPUs (AMD EPYC).", "r²SCAN optical spectrum in VASP, 4 runs (98 to 103 atoms): 315 to 493 s each on 16 vCPUs (AMD EPYC, Intel Xeon)."]}